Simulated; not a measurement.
{"material": "amorphous SiO₂/largely crystalline HfO₂ with an oxide layer of 75% Lu and 25% Be", "family": "dipole layers between amorphous silica and largely crystalline hafnia", "design": {"dopant": "Lu", "codopant": "Be", "share": 25}, "added_cations_1e14_per_cm2": {"Be": 1.81, "Lu": 5.44}, "method": "Learned potentials made this structure. NEP89 quenched the two films, and PET-MAD relaxed them, and then, with every mass set to 25 u, melted the middle of the stack at 5000 K, held it at 3200 K for 4.5 ps, cooled it to 1400 K in 9 ps and then to 100 K, and relaxed it. r²SCAN at 500 eV (PAW, Γ point, dipole correction) then relaxed it for up to 12 steps, towards 0.12 eV/Å. Atoms tagged 0 stayed where the potentials put them, and those tagged 2 moved as one body. The undoped stacks' and crystalline oxides' values were calculated beforehand in the DFT code, with the same PAW files. A threshold shift is the vacuum step of a blank, which is the same stack with a layer of HfO₂, less this stack's.", "check_against_measurements": "This method missed its check: for six elements, differences between mean shifts were 0.32 V off, where 0.25 was allowed and predicting no change gives 0.44. That supports a large change's direction, and not its size. The other quantities are unchecked. No measured shift was compared for Be. No measured shift was compared for Lu.", "limits": "There is no silicon channel, gate metal or fixed charge, and the layer was put at the interface by hand. The potentials have no explicit long-range electrostatics. PET-MAD's energies favour large dipoles more than r²SCAN's do, so it probably exaggerates differences between layers. The slab's free faces can set its gap. The melt's height is fixed by an assumed volume for each oxide, which the added thickness mostly repeats.", "note": "This is one small glass. Its step scatters from glass to glass by 0.6 to 1.2 V, depending on the layer, so only the mean of many is a prediction. A state's shares are as the DFT code divides it among the atoms, and another division would give other shares.", "zero_of_the_shifts": "The blank only adds HfO₂ to HfO₂, which should shift nothing, yet its vacuum step lies 0.26 ± 0.05 V from that of the stack with no layer, for an unknown cause. So the zero of these shifts is unsure by about that much, and those from the blank were mostly more negative than the measured ones. This layer's mean shift is negative from the blank and positive from the stack with no layer, so the calculation doesn't show which way it moves a threshold.", "threshold_shift_of_all_cells_V": {"mean": -0.246, "standard_error": 0.077, "cells": 128, "mean_from_the_stack_with_no_layer": 0.019}, "r2SCAN": {"vacuum_step_hafnia_less_silica_eV": -0.254, "slab_gap_eV": 4.183, "highest_filled_state_shares": {"Si": 0.0, "O": 0.95, "Hf": 0.05, "Lu": 0.01, "Be": 0.0}, "lowest_empty_state_shares": {"Si": 0.13, "O": 0.67, "Hf": 0.06, "Lu": 0.14, "Be": 0.01}, "threshold_shift_V": -1.679, "largest_force_left_eV_per_angstrom": 0.115, "dopants": {"Be": {"effective_coordination_number": 3.76, "oxygen_bond_angstrom": 1.632, "share_of_its_oxygens_on_Si": 0.38, "share_of_its_oxygens_on_Hf": 0.5}, "Lu": {"effective_coordination_number": 4.83, "oxygen_bond_angstrom": 2.191, "share_of_its_oxygens_on_Si": 0.25, "share_of_its_oxygens_on_Hf": 0.75}}, "Si_O_Si_bridges": 45, "oxygens_on_one_Si": 6, "O_O_bonds": 0}, "structure_from_the_learned_potentials": {"cell_angstrom": [10.5, 10.5, 29.0], "elements": "Si O O O O Si Si O O O Si O Si O O Si Si O Si Si O O O O O O O Si O O Si O O O O O O O Si O Si Si O O Si O Si O O O O Si O O O O Si O O O Si O O Si O O Si O O Si Si Si O Hf Hf O O O O O O O O Hf O Hf O O O O O Hf O Hf O Hf O O O O O Hf Hf O O Hf Hf O O O O O Hf Hf O O O O Hf Hf O O O O Hf Hf O O O O Hf Hf O O Hf Hf O Hf Hf O O O Hf O Lu Lu O Lu O O Be Lu Lu O O O Be O O Lu O O O", "tags": "0000010110110111001010101011001011000011011001010110110111100001101001002212221211111122212121211221211122121112221111221221121112222221122122111111111111111111111", "positions_angstrom": [[2.89, 8.423, 5.967], [7.888, 6.806, 6.315], [8.286, 2.009, 7.294], [9.665, 8.575, 5.819], [4.387, 8.602, 5.392], [9.112, 2.219, 12.383], [6.776, 9.222, 8.849], [4.166, 3.36, 10.032], [0.682, 5.248, 13.206], [8.072, 8.752, 7.985], [0.615, 8.67, 10.914], [0.216, 5.191, 10.531], [1.938, 3.24, 7.034], [7.253, 0.08, 9.613], [8.254, 5.946, 13.604], [9.454, 6.092, 10.016], [1.843, 8.073, 8.508], [3.144, 2.26, 6.554], [8.129, 7.616, 13.705], [1.388, 6.0, 6.509], [6.123, 2.098, 10.764], [4.971, 0.527, 5.802], [1.442, 8.606, 12.334], [1.742, 9.541, 5.61], [8.164, 5.854, 10.941], [8.966, 5.626, 8.504], [10.004, 7.626, 10.344], [7.645, 5.117, 12.296], [0.643, 9.047, 7.967], [0.4, 2.81, 6.73], [0.441, 1.151, 10.262], [2.182, 4.626, 6.271], [2.554, 7.426, 14.052], [6.07, 4.977, 12.325], [7.006, 9.18, 5.557], [5.868, 2.868, 6.246], [1.496, 6.551, 8.04], [10.315, 5.756, 6.211], [2.814, 7.637, 12.478], [6.208, 8.27, 10.071], [8.16, 8.385, 6.39], [6.854, 0.688, 11.064], [8.117, 1.019, 11.976], [10.125, 0.452, 6.339], [8.85, 5.644, 6.88], [2.052, 1.491, 10.222], [0.329, 9.528, 6.429], [1.989, 8.391, 10.042], [4.987, 1.571, 8.306], [10.29, 2.227, 11.266], [2.499, 6.265, 11.641], [9.874, 1.693, 7.311], [0.098, 10.174, 10.785], [5.84, 10.185, 11.807], [2.157, 7.042, 5.532], [6.895, 7.953, 12.663], [5.8, 8.564, 11.651], [2.2, 3.792, 11.429], [9.537, 8.279, 13.344], [5.635, 9.435, 7.722], [4.702, 1.822, 6.713], [6.578, 3.609, 8.608], [3.113, 8.473, 7.584], [1.297, 5.148, 11.737], [9.664, 2.041, 13.869], [1.97, 3.516, 8.619], [2.571, 3.022, 10.025], [10.328, 1.296, 8.796], [8.047, 4.34, 6.416], [5.504, 2.67, 9.392], [7.188, 3.207, 7.138], [5.518, 9.542, 6.108], [3.5, 2.017, 21.781], [10.499, 0.546, 23.174], [0.862, 1.449, 16.473], [6.995, 2.016, 21.785], [5.244, 4.504, 23.55], [5.25, 6.945, 23.601], [2.851, 1.703, 16.87], [5.251, 9.753, 23.547], [3.606, 10.426, 18.533], [4.85, 2.938, 14.49], [7.13, 2.754, 17.91], [3.576, 4.843, 19.356], [4.952, 9.243, 15.142], [0.055, 4.333, 19.424], [10.496, 4.544, 21.593], [10.494, 7.268, 21.788], [0.005, 9.795, 21.589], [8.785, 3.339, 19.93], [1.752, 9.75, 23.544], [4.622, 1.685, 18.428], [3.497, 4.545, 21.595], [6.258, 2.588, 15.888], [10.497, 2.019, 21.787], [6.974, 9.689, 19.519], [1.618, 8.824, 20.0], [3.498, 7.265, 21.791], [8.745, 4.504, 23.549], [4.966, 3.199, 19.88], [7.002, 7.263, 21.782], [1.56, 6.768, 17.57], [3.481, 8.61, 19.321], [1.837, 3.606, 19.923], [1.752, 1.692, 23.597], [3.5, 0.546, 23.172], [6.653, 9.743, 15.77], [8.744, 6.948, 23.608], [5.363, 8.471, 19.967], [8.046, 3.361, 15.358], [8.742, 8.365, 19.826], [3.504, 9.79, 21.59], [6.998, 5.798, 23.178], [8.746, 3.134, 22.076], [0.009, 6.127, 18.672], [2.543, 4.972, 17.516], [1.44, 10.272, 15.448], [7.152, 9.008, 17.616], [6.996, 0.548, 23.176], [8.747, 8.384, 22.073], [7.948, 5.474, 18.249], [1.745, 4.5, 23.549], [8.752, 9.757, 23.541], [10.377, 3.226, 17.787], [8.915, 1.923, 18.265], [1.747, 8.381, 22.073], [0.873, 6.383, 15.597], [0.496, 0.761, 18.36], [5.48, 0.816, 16.751], [5.245, 1.697, 23.603], [5.247, 3.136, 22.076], [5.25, 8.382, 22.074], [1.741, 6.942, 23.603], [6.998, 9.794, 21.592], [10.493, 5.796, 23.179], [6.811, 4.343, 19.292], [0.02, 8.45, 17.572], [1.748, 3.134, 22.073], [3.495, 5.796, 23.18], [8.709, 0.371, 19.475], [8.746, 1.696, 23.603], [6.999, 4.541, 21.594], [10.431, 9.631, 19.306], [2.717, 6.64, 19.363], [8.638, 7.352, 17.893], [9.901, 4.239, 14.731], [8.46, 3.705, 12.388], [4.322, 4.045, 12.832], [4.838, 3.427, 17.211], [3.114, 4.96, 14.205], [8.594, 1.751, 15.059], [3.456, 10.074, 16.346], [3.126, 3.675, 15.929], [7.794, 8.066, 15.224], [2.961, 8.225, 17.34], [1.058, 3.15, 15.399], [1.928, 5.948, 14.38], [4.277, 8.111, 12.006], [7.218, 0.967, 14.872], [0.679, 8.457, 14.641], [9.275, 1.177, 16.384], [5.985, 0.805, 19.47], [5.35, 5.66, 19.206]]}, "structure_after_r2SCAN": {"cell_angstrom": [10.5, 10.5, 29.0], "elements": "Si O O O O Si Si O O O Si O Si O O Si Si O Si Si O O O O O O O Si O O Si O O O O O O O Si O Si Si O O Si O Si O O O O Si O O O O Si O O O Si O O Si O O Si O O Si Si Si O Hf Hf O O O O O O O O Hf O Hf O O O O O Hf O Hf O Hf O O O O O Hf Hf O O Hf Hf O O O O O Hf Hf O O O O Hf Hf O O O O Hf Hf O O O O Hf Hf O O Hf Hf O Hf Hf O O O Hf O Lu Lu O Lu O O Be Lu Lu O O O Be O O Lu O O O", "tags": "0000010110110111001010101011001011000011011001010110110111100001101001002212221211111122212121211221211122121112221111221221121112222221122122111111111111111111111", "positions_angstrom": [[2.89, 8.423, 5.967], [7.888, 6.806, 6.315], [8.286, 2.009, 7.294], [9.665, 8.575, 5.819], [4.387, 8.602, 5.392], [9.127, 2.115, 12.306], [6.776, 9.222, 8.849], [4.171, 3.351, 10.008], [0.656, 4.999, 13.186], [8.072, 8.752, 7.985], [0.674, 8.611, 10.98], [0.218, 5.099, 10.501], [1.938, 3.24, 7.034], [7.21, 0.087, 9.588], [8.22, 5.798, 13.533], [9.491, 6.059, 10.013], [1.843, 8.073, 8.508], [3.144, 2.26, 6.554], [8.28, 7.453, 13.504], [1.388, 6.0, 6.509], [6.086, 2.052, 10.776], [4.971, 0.527, 5.802], [1.592, 8.657, 12.328], [1.742, 9.541, 5.61], [8.191, 5.802, 10.92], [8.966, 5.626, 8.504], [10.078, 7.567, 10.323], [7.644, 4.985, 12.217], [0.643, 9.047, 7.967], [0.4, 2.81, 6.73], [0.477, 1.078, 10.241], [2.182, 4.626, 6.271], [2.38, 7.22, 14.104], [6.063, 4.889, 12.208], [7.006, 9.18, 5.557], [5.868, 2.868, 6.246], [1.496, 6.551, 8.04], [10.315, 5.756, 6.211], [2.788, 7.553, 12.568], [6.194, 8.257, 10.063], [8.16, 8.385, 6.39], [6.819, 0.633, 11.063], [8.138, 0.907, 11.899], [10.125, 0.452, 6.339], [8.85, 5.644, 6.88], [2.09, 1.431, 10.163], [0.329, 9.528, 6.429], [2.016, 8.36, 10.032], [4.987, 1.571, 8.306], [10.331, 2.169, 11.226], [2.418, 6.221, 11.665], [9.874, 1.693, 7.311], [0.138, 10.107, 10.761], [5.8, 10.126, 11.802], [2.157, 7.042, 5.532], [6.982, 7.94, 12.619], [5.79, 8.493, 11.665], [2.218, 3.722, 11.398], [9.725, 7.988, 13.069], [5.635, 9.435, 7.722], [4.702, 1.822, 6.713], [6.578, 3.609, 8.608], [3.113, 8.473, 7.584], [1.278, 5.047, 11.723], [9.696, 1.87, 13.766], [1.97, 3.516, 8.619], [2.582, 2.971, 9.996], [10.328, 1.296, 8.796], [8.047, 4.34, 6.416], [5.516, 2.658, 9.398], [7.188, 3.207, 7.138], [5.518, 9.542, 6.108], [3.51, 1.45, 21.567], [10.509, -0.02, 22.96], [0.956, 1.079, 16.376], [7.005, 1.45, 21.572], [5.254, 3.937, 23.337], [5.26, 6.378, 23.388], [2.941, 1.295, 16.72], [5.261, 9.187, 23.334], [3.656, 9.953, 18.301], [4.936, 2.724, 14.316], [7.132, 2.2, 17.744], [3.61, 4.33, 19.186], [5.104, 8.773, 14.982], [0.086, 3.852, 19.228], [10.506, 3.978, 21.38], [10.504, 6.701, 21.575], [0.014, 9.229, 21.376], [8.822, 2.838, 19.707], [1.762, 9.184, 23.331], [4.682, 1.225, 18.209], [3.507, 3.978, 21.382], [6.326, 2.251, 15.713], [10.507, 1.452, 21.574], [6.972, 9.177, 19.323], [1.595, 8.265, 19.747], [3.508, 6.699, 21.578], [8.755, 3.937, 23.336], [5.003, 2.678, 19.69], [7.012, 6.697, 21.569], [1.6, 6.305, 17.493], [3.499, 8.178, 19.138], [1.846, 3.086, 19.71], [1.762, 1.126, 23.384], [3.51, -0.02, 22.959], [6.749, 9.43, 15.603], [8.753, 6.382, 23.395], [5.374, 7.95, 19.752], [8.122, 3.05, 15.316], [8.763, 7.852, 19.605], [3.514, 9.224, 21.377], [7.008, 5.231, 22.964], [8.756, 2.567, 21.862], [-0.001, 5.683, 18.542], [2.517, 4.5, 17.37], [1.475, 9.898, 15.359], [7.165, 8.547, 17.403], [7.006, -0.018, 22.963], [8.757, 7.817, 21.86], [7.924, 4.973, 17.99], [1.755, 3.934, 23.336], [8.761, 9.19, 23.328], [10.389, 2.793, 17.552], [8.943, 1.434, 18.08], [1.757, 7.815, 21.86], [0.768, 5.893, 15.566], [0.501, 0.324, 18.238], [5.516, 0.418, 16.502], [5.255, 1.13, 23.39], [5.256, 2.569, 21.862], [5.26, 7.815, 21.861], [1.751, 6.376, 23.39], [7.008, 9.227, 21.379], [10.503, 5.23, 22.966], [6.82, 3.844, 19.096], [0.006, 8.018, 17.276], [1.758, 2.568, 21.86], [3.504, 5.229, 22.967], [8.706, -0.132, 19.265], [8.755, 1.13, 23.389], [7.009, 3.975, 21.381], [10.428, 9.161, 19.127], [2.801, 6.152, 19.186], [8.645, 6.868, 17.687], [10.053, 3.948, 14.844], [8.389, 3.548, 12.258], [4.343, 3.905, 12.718], [4.901, 3.066, 17.087], [3.101, 4.739, 14.134], [8.666, 1.454, 14.929], [3.511, 9.592, 16.124], [3.212, 3.305, 15.75], [8.204, 7.952, 15.062], [2.956, 7.774, 17.15], [1.186, 2.731, 15.245], [1.87, 5.687, 14.325], [4.306, 7.959, 12.105], [7.289, 0.678, 14.693], [0.4, 8.135, 14.919], [9.349, 0.735, 16.186], [5.979, 0.274, 19.271], [5.378, 5.158, 19.132]]}, "run_times": ["melt and quench of 2 cells with the learned potential PET-MAD, 64 runs (163 atoms): 2,660 to 5,688 s each on 4 vCPUs (AMD EPYC, Intel Xeon).", "r²SCAN relaxation, 128 runs (163 atoms): 134 to 571 s each on 16 vCPUs (AMD EPYC, Intel Xeon).", "HSE06 single point, 4 runs (163 atoms): 427 to 854 s each on 16 vCPUs (AMD EPYC, Intel Xeon)."]}